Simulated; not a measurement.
{"formula": "K2Sc2SnO6", "space_group": "C2/m", "property": "refractive index and optical absorption", "method": {"name": "r²SCAN by independent particles, moved to HSE06's gap, without excitons, local fields, phonons or spin–orbit coupling", "program": "dft", "known_error": "In our tests on 54 crystals with direct gaps over 1.2 eV, it missed the refractive index measured below the gap by 3% on average, while Abbe numbers were about a quarter too high, and absorption near the edge was often only half the measured."}, "notes": ["The remaining notes are on the crystal's structure and ground state.", "The gap in r²SCAN is typically 20 to 30% too narrow, by our tests."], "values": {"refractive_index_at_long_wavelengths": 1.8, "electronic_permittivity": 3.25, "refractive_index_at_589_nm": 1.83, "refractive_index_at_589_nm_by_polarisation": {"perpendicular to the ab plane": 1.75, "along a": 1.87, "along b": 1.87}, "birefringence_at_long_wavelengths": 0.112, "birefringence_at_589_nm": 0.122, "abbe_number": 39, "onset_of_direct_absorption_at_1_per_μm_eV": 5.52, "onset_above_band_gap_eV": 0.2, "onset_of_direct_absorption_at_10_per_μm_eV": 5.85, "direct_absorption_at_589_nm_per_μm": 0, "efficiency_of_an_ideal_solar_cell_0.5_μm_thick_by_direct_absorption_percent": 0.0}, "structure": {"cell": {"a": 5.515, "b": 9.52, "c": 6.528, "beta": 106.62}, "sites": [["K", "4g", 0, 0.1685, 0], ["Sc", "4h", 0, 0.3343, 0.5], ["Sn", "2c", 0, 0, 0.5], ["O", "4i", 0.2659, 0, 0.3302], ["O", "8j", 0.2195, 0.166, 0.6705]], "relaxed_in": "r²SCAN", "starting_structure": "a calculated one from the Alexandria database"}, "ground_state": {"method": "r²SCAN", "program": "dft", "energy_above_hull_meV_per_atom": 8, "magnetic_order": "none"}, "notes_on_the_results": {"notes": ["Every transition is moved up by 1.01 eV, which makes the least direct gap 5.52 eV, as in HSE06. The band gap in HSE06 is 5.32 eV, and without phonons nothing is absorbed between the two.", "The transition across r²SCAN's least direct gap, at Γ, is allowed: its Kane energy 2|p|²/m is 4.44 eV, as a mean over polarisations. That is summed over the 2 transitions within about 0.03 eV of the lowest.", "Some polarisation reaches 1 per μm at 5.52 eV, and at 5.67 eV all of them do, a spread of 0.15 eV. The first polarisation lies along b and the last nearly perpendicular to the ab plane, 90° apart.", "Up to 13 eV, the mean ε₂, smoothed by 0.1 eV, has peaks of 2.2 at 6.2 eV, 3.7 at 6.8 eV, 2.8 at 7.8 eV and 5.4 at 9.6 eV.", "The onsets share the error of HSE06's gap. In our tests on crystals other than halides to which it gave 4 to 6 eV, HSE06 missed 14 measured band gaps by 0.4 eV on average, nearly always too narrow, and 28 edges of absorption by as much, either way."]}, "run_times": {"this_property": ["HSE06 single point with band energies (11 atoms, 36 k-points, bands at 6 k-points): 16 s on 16 vCPUs (Intel Xeon).", "r²SCAN single point with independent-particle optics (11 atoms, 100 k-points, 90 bands, k·p interpolation between the k-points): 32 s on 4 vCPUs (AMD EPYC).", "r²SCAN single point with independent-particle optics (11 atoms, 100 k-points, 1 k-point for the optics, 32 empty bands): 10 s on 4 vCPUs (AMD EPYC).", "Together these used 7.1 vCPU-minutes."]}}